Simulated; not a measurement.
{"material": "amorphous SiO₂/largely crystalline HfO₂ with an oxide layer of 50% La and 50% Pa", "family": "dipole layers between amorphous silica and largely crystalline hafnia", "design": {"dopant": "La", "codopant": "Pa", "share": 50}, "added_cations_1e14_per_cm2": {"La": 3.63, "Pa": 3.63}, "method": "Learned potentials made this structure. NEP89 quenched the two films, and PET-MAD relaxed them, and then, with every mass set to 25 u, melted the middle of the stack at 5000 K, held it at 3200 K for 4.5 ps, cooled it to 1400 K in 9 ps and then to 100 K, and relaxed it. r²SCAN at 500 eV (PAW, Γ point, dipole correction) then relaxed it for up to 12 steps, towards 0.12 eV/Å. Atoms tagged 0 stayed where the potentials put them, and those tagged 2 moved as one body. The undoped stacks' and crystalline oxides' values were calculated beforehand in the DFT code, with the same PAW files. A threshold shift is the vacuum step of a blank, which is the same stack with a layer of HfO₂, less this stack's.", "check_against_measurements": "This method missed its check: for six elements, differences between mean shifts were 0.32 V off, where 0.25 was allowed and predicting no change gives 0.44. That supports a large change's direction, and not its size. The other quantities are unchecked. No measured shift was compared for Pa.", "limits": "There is no silicon channel, gate metal or fixed charge, and the layer was put at the interface by hand. The potentials have no explicit long-range electrostatics. PET-MAD's energies favour large dipoles more than r²SCAN's do, so it probably exaggerates differences between layers. The slab's free faces can set its gap. The melt's height is fixed by an assumed volume for each oxide, which the added thickness mostly repeats.", "note": "This is one small glass. Its step scatters from glass to glass by 0.6 to 1.2 V, depending on the layer, so only the mean of many is a prediction. A state's shares are as the DFT code divides it among the atoms, and another division would give other shares.", "zero_of_the_shifts": "The blank only adds HfO₂ to HfO₂, which should shift nothing, yet its vacuum step lies 0.26 ± 0.05 V from that of the stack with no layer, for an unknown cause. So the zero of these shifts is unsure by about that much, and those from the blank were mostly more negative than the measured ones.", "threshold_shift_of_all_cells_V": {"mean": -0.387, "standard_error": 0.07, "cells": 128, "mean_from_the_stack_with_no_layer": -0.122}, "r2SCAN": {"vacuum_step_hafnia_less_silica_eV": 0.602, "slab_gap_eV": 2.87, "highest_filled_state_shares": {"Si": 0.0, "O": 0.94, "Hf": 0.04, "Pa": 0.01, "La": 0.01}, "lowest_empty_state_shares": {"Si": 0.36, "O": 0.57, "Hf": 0.0, "Pa": 0.06, "La": 0.01}, "threshold_shift_V": -2.397, "largest_force_left_eV_per_angstrom": 0.201, "dopants": {"La": {"effective_coordination_number": 5.57, "oxygen_bond_angstrom": 2.452, "share_of_its_oxygens_on_Si": 0.33, "share_of_its_oxygens_on_Hf": 0.62}, "Pa": {"effective_coordination_number": 5.6, "oxygen_bond_angstrom": 2.168, "share_of_its_oxygens_on_Si": 0.32, "share_of_its_oxygens_on_Hf": 0.59}}, "Si_O_Si_bridges": 42, "oxygens_on_one_Si": 11, "O_O_bonds": 0}, "structure_from_the_learned_potentials": {"cell_angstrom": [10.5, 10.5, 30.0], "elements": "Si O O Si O O Si O O O O O O O O O O O Si Si O Si O O O O Si Si O O Si O O Si Si O Si O Si Si O O O O Si Si O O O O O O O Si Si O O O Si Si Si O O Si O O O Si O O O Si O O O O Hf O O O O Hf O O O O Hf O O O O O O Hf O Hf O O Hf O O O O Hf Hf Hf Hf Hf O Hf Hf Hf Hf O Hf Hf Hf O Hf O O O O Hf O Hf O O O O O O O O O O Hf O O Hf O Hf O O O Pa O O O O La O O O Pa Pa La O O O O La Pa O La O O O", "tags": "001001101000110110010000100110111011001001111000011011011100100101110101111211211112112222121222212212221121211121221122111221112212122211222112111111111111111111111111", "positions_angstrom": [[9.808, 4.388, 6.26], [6.827, 3.411, 8.054], [9.958, 6.137, 12.079], [0.954, 9.727, 6.708], [6.502, 7.398, 5.712], [4.964, 6.711, 10.078], [3.013, 4.502, 9.407], [2.878, 5.903, 8.616], [8.432, 7.388, 10.072], [0.759, 0.532, 5.722], [5.803, 4.938, 6.264], [9.678, 7.114, 7.716], [9.258, 5.969, 16.829], [3.887, 9.792, 11.894], [9.866, 4.404, 7.875], [2.968, 8.274, 9.475], [5.026, 4.438, 14.818], [4.779, 7.23, 7.549], [6.358, 0.833, 6.696], [8.608, 10.108, 12.59], [8.28, 4.0, 5.866], [10.03, 7.358, 6.153], [0.396, 3.266, 5.768], [7.738, 0.859, 7.595], [6.078, 4.347, 10.461], [0.888, 8.255, 6.027], [6.811, 3.658, 6.458], [9.659, 7.428, 11.202], [1.585, 9.978, 10.827], [4.859, 0.7, 7.412], [0.046, 3.455, 9.013], [2.155, 7.587, 12.056], [4.717, 1.551, 13.835], [3.263, 0.778, 7.846], [5.811, 3.266, 9.31], [3.453, 4.818, 10.976], [3.914, 7.117, 8.892], [10.159, 9.804, 7.73], [3.117, 1.676, 13.486], [6.037, 6.415, 6.907], [4.265, 3.652, 8.873], [9.669, 0.889, 12.401], [6.132, 1.756, 9.864], [1.608, 3.73, 9.152], [5.05, 5.439, 11.072], [0.844, 1.93, 6.573], [7.196, 6.24, 8.066], [6.655, 10.052, 5.715], [10.175, 5.834, 5.586], [2.826, 1.697, 11.85], [10.043, 3.481, 13.054], [2.39, 1.992, 7.136], [0.416, 7.738, 10.175], [2.991, 0.314, 11.007], [7.415, 8.677, 6.109], [9.359, 8.762, 12.109], [10.087, 2.968, 10.423], [3.301, 0.841, 9.457], [9.21, 0.554, 8.242], [8.287, 7.394, 8.484], [9.494, 2.458, 11.973], [6.299, 2.237, 5.851], [8.869, 8.301, 5.465], [1.811, 8.369, 10.661], [10.222, 1.77, 7.772], [7.917, 2.517, 11.552], [7.286, 10.45, 11.613], [7.447, 1.231, 10.665], [7.6, 8.695, 7.751], [8.789, 0.744, 9.764], [2.43, 9.941, 7.376], [5.276, 5.878, 14.126], [9.52, 8.49, 16.481], [6.244, 8.147, 20.63], [6.23, 5.604, 20.888], [6.218, 9.126, 24.524], [2.619, 4.208, 19.029], [6.298, 0.301, 20.88], [2.72, 9.128, 24.526], [8.291, 3.151, 19.159], [0.92, 0.322, 18.703], [1.058, 1.521, 20.303], [4.459, 5.467, 18.912], [4.464, 6.723, 22.522], [7.82, 0.59, 18.775], [2.434, 0.277, 14.051], [4.463, 2.725, 24.098], [9.716, 6.687, 24.483], [0.966, 9.448, 22.713], [2.716, 3.874, 24.535], [9.364, 3.506, 16.737], [6.214, 1.432, 24.469], [6.13, 2.828, 20.622], [2.717, 0.063, 22.992], [0.959, 1.477, 22.513], [6.218, 0.063, 22.996], [4.462, 1.472, 22.512], [9.42, 0.691, 16.773], [9.718, 0.067, 22.999], [9.718, 9.13, 24.53], [9.745, 8.168, 20.693], [4.467, 9.446, 22.707], [7.967, 1.476, 22.516], [4.468, 7.979, 24.102], [7.85, 1.658, 20.486], [6.114, 4.256, 19.188], [0.964, 2.725, 24.103], [8.102, 2.068, 17.202], [6.211, 3.874, 24.525], [9.673, 9.784, 18.071], [7.972, 7.02, 20.392], [9.646, 4.63, 18.476], [7.969, 7.979, 24.103], [6.582, 9.714, 16.882], [6.215, 5.314, 23.002], [2.715, 5.314, 23.008], [4.563, 6.986, 20.234], [6.686, 6.353, 14.799], [0.967, 7.981, 24.108], [9.714, 1.434, 24.473], [6.403, 3.554, 17.305], [7.057, 1.95, 15.473], [0.772, 8.299, 18.3], [9.716, 5.317, 23.009], [7.97, 6.725, 22.52], [0.468, 7.116, 16.562], [9.692, 0.789, 20.845], [4.3, 0.928, 16.415], [7.967, 4.199, 22.715], [7.97, 9.448, 22.71], [2.6, 5.606, 20.734], [2.717, 6.686, 24.479], [9.686, 5.584, 20.569], [2.712, 1.432, 24.464], [0.966, 4.2, 22.721], [6.22, 6.683, 24.473], [6.255, 9.589, 19.102], [4.598, 0.246, 18.964], [4.462, 4.196, 22.71], [7.965, 2.728, 24.102], [9.714, 3.876, 24.535], [4.369, 1.63, 20.389], [2.773, 3.91, 17.009], [0.962, 6.728, 22.525], [2.577, 3.061, 14.109], [3.017, 8.736, 13.829], [0.985, 5.74, 18.3], [3.811, 6.62, 14.086], [4.928, 8.954, 14.666], [0.636, 3.297, 19.2], [8.899, 4.774, 14.795], [4.366, 2.965, 18.776], [5.586, 5.722, 12.521], [7.666, 5.741, 18.787], [0.962, 7.15, 20.274], [4.421, 2.976, 16.2], [7.279, 7.413, 16.803], [2.862, 8.142, 20.085], [4.993, 8.09, 18.441], [0.487, 5.876, 14.857], [7.942, 9.974, 14.033], [1.578, 5.091, 13.089], [6.076, 0.157, 15.013], [2.048, 8.283, 15.77], [2.907, 9.513, 17.989], [2.691, 0.355, 20.888], [8.076, 8.472, 18.824], [2.69, 2.827, 20.544]]}, "structure_after_r2SCAN": {"cell_angstrom": [10.5, 10.5, 30.0], "elements": "Si O O Si O O Si O O O O O O O O O O O Si Si O Si O O O O Si Si O O Si O O Si Si O Si O Si Si O O O O Si Si O O O O O O O Si Si O O O Si Si Si O O Si O O O Si O O O Si O O O O Hf O O O O Hf O O O O Hf O O O O O O Hf O Hf O O Hf O O O O Hf Hf Hf Hf Hf O Hf Hf Hf Hf O Hf Hf Hf O Hf O O O O Hf O Hf O O O O O O O O O O Hf O O Hf O Hf O O O Pa O O O O La O O O Pa Pa La O O O O La Pa O La O O O", "tags": "001001101000110110010000100110111011001001111000011011011100100101110101111211211112112222121222212212221121211121221122111221112212122211222112111111111111111111111111", "positions_angstrom": [[9.808, 4.388, 6.26], [6.827, 3.411, 8.054], [9.848, 6.351, 12.151], [0.954, 9.727, 6.708], [6.502, 7.398, 5.712], [5.012, 6.771, 10.022], [3.037, 4.516, 9.43], [2.878, 5.903, 8.616], [8.44, 7.477, 10.064], [0.759, 0.532, 5.722], [5.803, 4.938, 6.264], [9.678, 7.114, 7.716], [9.303, 6.916, 16.381], [3.877, 10.122, 11.748], [9.866, 4.404, 7.875], [2.98, 8.303, 9.445], [5.088, 4.924, 14.607], [4.779, 7.23, 7.549], [6.358, 0.833, 6.696], [8.656, 10.28, 12.647], [8.28, 4.0, 5.866], [10.03, 7.358, 6.153], [0.396, 3.266, 5.768], [7.738, 0.859, 7.595], [6.122, 4.397, 10.418], [0.888, 8.255, 6.027], [6.811, 3.658, 6.458], [9.651, 7.605, 11.198], [1.551, 10.126, 10.695], [4.859, 0.7, 7.412], [0.067, 3.506, 9.034], [2.23, 7.857, 12.047], [4.818, 2.03, 13.107], [3.263, 0.778, 7.846], [5.814, 3.281, 9.314], [3.527, 4.905, 10.974], [3.914, 7.117, 8.892], [10.159, 9.804, 7.73], [3.188, 2.095, 13.256], [6.037, 6.415, 6.907], [4.265, 3.652, 8.873], [9.693, 1.069, 12.453], [6.15, 1.789, 9.878], [1.63, 3.761, 9.149], [5.129, 5.514, 11.017], [0.844, 1.93, 6.573], [7.196, 6.24, 8.066], [6.655, 10.052, 5.715], [10.175, 5.834, 5.586], [2.578, 1.988, 11.688], [10.061, 3.743, 13.006], [2.39, 1.992, 7.136], [0.437, 7.828, 10.194], [2.872, 0.577, 10.932], [7.415, 8.677, 6.109], [9.373, 8.957, 12.067], [10.084, 3.043, 10.428], [3.297, 1.0, 9.413], [9.21, 0.554, 8.242], [8.287, 7.394, 8.484], [9.515, 2.643, 12.021], [6.299, 2.237, 5.851], [8.869, 8.301, 5.465], [1.836, 8.515, 10.622], [10.222, 1.77, 7.772], [7.941, 2.64, 11.54], [7.301, 10.616, 11.711], [7.485, 1.332, 10.685], [7.6, 8.695, 7.751], [8.788, 0.771, 9.766], [2.43, 9.941, 7.376], [5.462, 6.318, 13.942], [9.734, 9.452, 16.13], [6.244, 9.22, 20.194], [6.233, 6.683, 20.448], [6.19, 10.252, 24.103], [2.53, 5.305, 18.733], [6.235, 1.383, 20.449], [2.692, 10.255, 24.105], [8.274, 4.191, 18.793], [0.959, 1.343, 18.345], [1.03, 2.59, 19.913], [4.452, 6.483, 18.518], [4.437, 7.849, 22.1], [7.867, 1.569, 18.421], [2.606, 0.718, 13.941], [4.435, 3.852, 23.676], [9.688, 7.813, 24.061], [0.938, 10.574, 22.291], [2.688, 5.0, 24.114], [9.313, 4.416, 16.397], [6.186, 2.559, 24.047], [6.064, 3.9, 20.152], [2.689, 1.189, 22.571], [0.931, 2.604, 22.092], [6.19, 1.19, 22.574], [4.434, 2.599, 22.091], [9.492, 1.607, 16.434], [9.69, 1.193, 22.577], [9.69, 10.257, 24.109], [9.701, 9.316, 20.135], [4.44, 10.572, 22.285], [7.939, 2.603, 22.095], [4.44, 9.106, 23.681], [7.812, 2.712, 20.076], [6.142, 5.319, 18.755], [0.936, 3.851, 23.681], [8.076, 2.918, 16.767], [6.183, 5.0, 24.104], [9.751, 10.751, 17.765], [7.95, 8.066, 19.926], [9.578, 5.617, 18.07], [7.941, 9.106, 23.682], [6.625, 10.901, 16.484], [6.187, 6.44, 22.58], [2.687, 6.441, 22.587], [4.556, 8.053, 19.818], [6.855, 6.882, 14.525], [0.939, 9.108, 23.686], [9.687, 2.561, 24.052], [6.3, 4.213, 17.012], [7.288, 2.764, 14.909], [0.863, 9.304, 17.945], [9.689, 6.443, 22.588], [7.942, 7.852, 22.099], [0.571, 7.97, 16.283], [9.671, 1.866, 20.438], [4.386, 1.788, 15.789], [7.939, 5.326, 22.294], [7.943, 10.574, 22.289], [2.58, 6.697, 20.342], [2.689, 7.812, 24.058], [9.651, 6.703, 20.175], [2.684, 2.558, 24.042], [0.938, 5.327, 22.299], [6.192, 7.81, 24.052], [6.252, 10.642, 18.67], [4.623, 1.369, 18.472], [4.434, 5.323, 22.289], [7.937, 3.854, 23.681], [9.686, 5.002, 24.114], [4.326, 2.673, 19.988], [2.662, 5.057, 16.62], [0.935, 7.854, 22.104], [2.722, 3.465, 13.976], [3.255, 9.193, 13.71], [0.944, 6.766, 18.009], [4.075, 7.164, 13.922], [5.137, 9.648, 14.49], [0.602, 4.33, 18.82], [8.963, 5.533, 14.371], [4.157, 3.988, 18.358], [5.764, 5.974, 12.37], [7.659, 6.721, 18.33], [0.939, 8.254, 19.887], [4.19, 3.817, 16.154], [7.51, 8.602, 16.114], [2.86, 9.202, 19.714], [4.938, 9.177, 18.042], [0.724, 6.661, 14.642], [7.986, 10.132, 14.084], [1.794, 5.53, 13.163], [6.131, 1.053, 14.553], [2.295, 8.927, 15.592], [2.959, 10.5, 17.582], [2.69, 1.435, 20.466], [8.017, 9.446, 18.29], [2.653, 3.924, 20.222]]}, "run_times": ["melt and quench of 2 cells with the learned potential PET-MAD, 64 runs (168 atoms): 1,933 to 6,230 s each on 4 vCPUs (AMD EPYC, Intel Xeon).", "r²SCAN relaxation, 128 runs (168 atoms): 371 to 2,107 s each on 16 vCPUs (AMD EPYC, Intel Xeon).", "HSE06 single point, 4 runs (168 atoms): 621 to 896 s each on 16 vCPUs (AMD EPYC, Intel Xeon)."]}